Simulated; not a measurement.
{"formula": "Cu2CdSiTe2Se2", "space_group": "Fmm2", "property": "point defect", "of": {"defect": "N on Te's site"}, "method": {"name": "HSE06 supercell at one k-point, with the atoms held where r²SCAN+rVV10 left them after a search in PBEsol, and corrected for its size", "program": "VASP 6.6.1, with our DFT code for the band gap and the permittivities, and pydefect 0.10.1 for the correction"}, "notes": ["Charges from +1 to −1 were calculated, in a supercell of 48 atoms whose images lie 11.0 Å apart. There, at one mean-value k-point, away from Γ, VASP relaxed seven defect structures with PBEsol, and then, with r²SCAN+rVV10, the best at each charge that the defect held. A relaxation stops, often at its first step in the second functional, once it is predicted to gain under 4 meV more in the first or 8 meV in the second, and that gain is counted. One that runs out of steps may have up to 50 meV left. The size correction (after Kumagai and Oba) uses a static permittivity of 11.5 to 12.5 by axis.", "Only the nearest neighbours are listed, so longer bonds may be left out.", "The remaining notes are on the crystal's structure and ground state.", "r²SCAN+rVV10 puts Cu's and Ag's filled d levels too high, so such a compound's gap is typically 0.6 to 1.1 eV too narrow, and can close."], "caution": "Some of these results are doubtful; see the notes after them.", "values": {"host_band_gap_eV": 1.18, "stable_charges": [0, -1], "transition_levels": [{"charges": "0/-1", "above_valence_band_eV": null, "below_conduction_band_eV": null}]}, "structure": {"cell": {"a": 8.347, "b": 8.419, "c": 11.27}, "sites": [["Cu", "8b", 0.25, 0.25, 0], ["Cd", "4a", 0, 0, 0.2271], ["Si", "4a", 0, 0, 0.7296], ["Te", "8c", 0, 0.2308, 0.8715], ["Se", "8d", 0.2215, 0, 0.6047]], "relaxed_in": "r²SCAN+rVV10", "starting_structure": "a calculated one from the Open Quantum Materials Database"}, "ground_state": {"method": "r²SCAN+rVV10", "program": "our DFT code", "energy_above_hull_meV_per_atom": 32, "magnetic_order": "none"}, "notes_on_the_results": {"notes": ["VASP then ran HSE06 on two of the defect's structures and on the perfect cell, with the atoms held. Those are the states that were stable in r²SCAN or might become so, and the hybrid hasn't tested any other charge. The valence-band top is the perfect cell's highest level, moved by r²SCAN's step from its k-point to the true top, and the gap of 1.2 eV is HSE06's by our DFT code. These values leave out spin–orbit coupling, which narrows the ground state's gap by 0.09 eV.", "A carrier that is widely spread in r²SCAN isn't shown to be localised in the hybrid. In so small a cell its exchange with itself and the size correction then make its level too deep, so that isn't settled. In our tests such acceptors came out 0.15 to 0.35 eV deeper than measured.", "As the Fermi level rises through the gap, the defect's charge goes from 0 to −1. (0/−1) isn't settled, and came out 0.12 eV above the valence-band top and 1.06 eV below the conduction-band bottom. No positive state was found to be stable in the gap.", "Counting from the valence-band top, the study from r²SCAN+rVV10's energies, in the same gap, has (0/−1) shallow, about 0.045 eV from the valence-band top by a hydrogen-like model.", "At a charge of −1, it has 1 Si at 1.70 Å, 2 Cu at 1.96 Å and 1 Cd at 2.25 Å, where Te had 1 Si at 2.52 Å, 2 Cu at 2.55 Å and 1 Cd at 2.79 Å, and lies 0.4 Å off the site, and 2 Cu atoms have moved 0.8 Å towards the defect's site. At a charge of 0, with one unpaired electron and 58% of the atoms' spin on two Cu and one N, it has 1 Si at 1.70 Å, 2 Cu at 1.94 Å and 1 Cd at 2.28 Å, where Te had 1 Si at 2.52 Å, 2 Cu at 2.55 Å and 1 Cd at 2.79 Å, and lies 0.4 Å off the site, and 2 Cu atoms have moved 1.0 Å towards the defect's site."], "on_the_method": {"known_error": "Only two deep acceptors' levels were checked, which were 0.06 and 0.13 eV deeper than measured."}}, "run_times": {"this_property": ["Our DFT code, r²SCAN single point, 2 runs (8 atoms): 12 s (4×4×4 k-mesh) and 23 s (200 k-points) on 4 vCPUs (AMD EPYC).", "Our DFT code, r²SCAN single point with band energies, 4 runs (8 atoms): from 16 s (5×5×5 k-mesh, bands at 4 k-points) to 46 s (128 k-points, bands at 110 k-points) on 4 vCPUs (AMD EPYC), summing to 99 s.", "Our DFT code, HSE06 single point with band energies (8 atoms, 75 k-points, bands at 1 k-point): 63 s on 16 vCPUs (AMD EPYC).", "Our DFT code, r²SCAN DFPT Γ-point phonons, permittivity and Born charges with their ground state (8 atoms, 200 k-points, further k-points of its own for the field's response): 97 s on 16 vCPUs (AMD EPYC).", "pydefect, finite-size charge corrections, 7 runs: 2 to 3 s each on 4 vCPUs (AMD EPYC), summing to 18 s.", "Its runs, timed or not, include those on the perfect crystal, and the semilocal search for the defect's structures."]}}